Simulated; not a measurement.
{"material": "amorphous Nb₀.₇Hf₀.₃O₂.₃₅ on 4H-SiC", "family": "amorphous insulators on GaN and silicon carbide", "design": {"channel": "4H-SiC", "host": "Nb", "guest": "Hf", "share": 0.3, "nitrogen": 0}, "what": "one periodic stack of amorphous Nb₀.₇Hf₀.₃O₂.₃₅ and 4H-SiC(0001), with two interfaces", "formula": "Hf8Nb20C120H24O78Si120", "method": "Quenched from the melt with the learned potential PET-MAD, and partly relaxed in r²SCAN with the channel's inner planes held. The barriers use this stack's line-up, HSE06 edges for the channel, and dielectric-dependent PBE0 edges for the vibrating glass. The channel is two mirrored halves, whose backs are capped with hydrogen and face each other across a gap.", "check_against_measurements": {"summary": "Barriers for holes were compared with 18 photoemission values from three groups, mostly of simple oxides on GaN. A change of insulator within one group's values was 0.63 eV off, against 1.03 eV for predicting no change, but among the metal oxides alone it was hardly better than predicting no change. Barriers for electrons failed the same check (1.6 eV off, no better than no change), and oxynitrides, the interface's own dipole and the other properties are unchecked.", "properties": {"barrier for holes": {"bar": "missed, with an error in a change of 0.63 eV, where 0.5 was allowed and predicting no change gives 1.03", "least_change_taken_as_resolved": "0.65 eV"}}, "failed": {"barrier for electrons": "an error in a change of 1.63 eV, against a bar of 0.50 and 1.60 for predicting no change"}}, "known_limit": "Against 12 measured cases on GaN and SiC, ten of this method's conduction edges were within about 0.8 eV, as often high as low. MgO's was about 3 eV too low, and that of an oxide of Al and Ti 1.5 eV too high. So a change in the barrier for electrons between insulators was no better than predicting none.", "caveats": ["By our own rule, a cell is partly crystallised if its cations' strongest Bragg peak is over half a perfect crystal's. Glassy ones have 0.15 to 0.4 of it, and some lie between.", "The hybrid's gaps of these glasses can miss those of real films by about 2 eV either way. Silica's is 9.9 eV against a measured 8.9 (Afanas'ev and Stesmans, 2000), and MgO's barriers on GaN are 2.3 eV for holes and 0.1 for electrons, against a measured 1.2 and 2.8 (Supardan and colleagues, 2019)."], "quench_ps": 13.8, "partly_crystallised": false, "strongest_bragg_peak_of_the_cations": 0.277, "barriers_ev": {"electrons": -0.207, "holes": 2.616}, "r2scan_gap_at_one_k_point_ev": 1.549, "largest_force_left_ev_angstrom": 0.671, "structure_from_learned_potential": {"lattice_angstrom": [[9.228, 5.328, 0.0], [-9.228, 5.328, 0.0], [0.0, 0.0, 48.853]], "sites_fractional": [["Si", 0.9933, 0.4945, 0.5661], ["Si", 0.1662, 0.8319, 0.5619], ["Si", 0.0017, 0.003, 0.5602], ["Si", 0.1668, 0.3355, 0.5602], ["Si", 0.3291, 0.6644, 0.5614], ["Si", 0.3302, 0.1648, 0.561], ["Si", 0.4955, 0.5019, 0.5622], ["Si", 0.6674, 0.8352, 0.5624], ["Si", 0.4989, 0.0036, 0.5609], ["Si", 0.6651, 0.3366, 0.5606], ["Si", 0.8331, 0.6661, 0.5595], ["Si", 0.8336, 0.1665, 0.5607], ["C", 0.1615, 0.6631, 0.5498], ["C", 0.3315, 0.9993, 0.5479], ["C", 0.1673, 0.1688, 0.5474], ["C", 0.3321, 0.5014, 0.5475], ["C", 0.4992, 0.8343, 0.5496], ["C", 0.4965, 0.3345, 0.5489], ["C", 0.6649, 0.6676, 0.5489], ["C", 0.8322, 0.9989, 0.5483], ["C", 0.6661, 0.1681, 0.5479], ["C", 0.8334, 0.5, 0.5483], ["C", 0.0008, 0.8344, 0.5484], ["C", 0.9991, 0.3341, 0.5489], ["Si", 0.1648, 0.6651, 0.5105], ["Si", 0.333, 0.9997, 0.5095], ["Si", 0.167, 0.1673, 0.5092], ["Si", 0.333, 0.5002, 0.5094], ["Si", 0.4999, 0.8335, 0.5101], ["Si", 0.4992, 0.3337, 0.5099], ["Si", 0.6659, 0.6667, 0.5098], ["Si", 0.8329, 0.9996, 0.5096], ["Si", 0.6665, 0.167, 0.5095], ["Si", 0.8342, 0.4998, 0.5098], ["Si", 0.0006, 0.8335, 0.5096], ["Si", 0.9999, 0.3343, 0.5101], ["C", 0.1667, 0.5, 0.4966], ["C", 0.3333, 0.8333, 0.4966], ["C", 0.1667, 1.0, 0.4966], ["C", 0.3333, 0.3333, 0.4966], ["C", 0.5, 0.6667, 0.4966], ["C", 0.5, 0.1667, 0.4966], ["C", 0.6667, 0.5, 0.4966], ["C", 0.8333, 0.8333, 0.4966], ["C", 0.6667, 1.0, 0.4966], ["C", 0.8333, 0.3333, 0.4966], ["C", 0.0, 0.6667, 0.4966], ["C", 0.0, 0.1667, 0.4966], ["Si", 0.1667, 0.5, 0.4579], ["Si", 0.3333, 0.8333, 0.4579], ["Si", 0.1667, 1.0, 0.4579], ["Si", 0.3333, 0.3333, 0.4579], ["Si", 0.5, 0.6667, 0.4579], ["Si", 0.5, 0.1667, 0.4579], ["Si", 0.6667, 0.5, 0.4579], ["Si", 0.8333, 0.8333, 0.4579], ["Si", 0.6667, 1.0, 0.4579], ["Si", 0.8333, 0.3333, 0.4579], ["Si", 0.0, 0.6667, 0.4579], ["Si", 0.0, 0.1667, 0.4579], ["C", 0.1667, 0.6667, 0.445], ["C", 0.3333, 0.0, 0.445], ["C", 0.1667, 0.1667, 0.445], ["C", 0.3333, 0.5, 0.445], ["C", 0.5, 0.8333, 0.445], ["C", 0.5, 0.3333, 0.445], ["C", 0.6667, 0.6667, 0.445], ["C", 0.8333, 0.0, 0.445], ["C", 0.6667, 0.1667, 0.445], ["C", 0.8333, 0.5, 0.445], ["C", 0.0, 0.8333, 0.445], ["C", 0.0, 0.3333, 0.445], ["Si", 0.1667, 0.6667, 0.4063], ["Si", 0.3333, 0.0, 0.4063], ["Si", 0.1667, 0.1667, 0.4063], ["Si", 0.3333, 0.5, 0.4063], ["Si", 0.5, 0.8333, 0.4063], ["Si", 0.5, 0.3333, 0.4063], ["Si", 0.6667, 0.6667, 0.4063], ["Si", 0.8333, 0.0, 0.4063], ["Si", 0.6667, 0.1667, 0.4063], ["Si", 0.8333, 0.5, 0.4063], ["Si", 0.0, 0.8333, 0.4063], ["Si", 0.0, 0.3333, 0.4063], ["C", 1.0, 0.5, 0.3936], ["C", 0.1667, 0.8333, 0.3936], ["C", 0.0, 0.0, 0.3936], ["C", 0.1667, 0.3333, 0.3936], ["C", 0.3333, 0.6667, 0.3936], ["C", 0.3333, 0.1667, 0.3936], ["C", 0.5, 0.5, 0.3936], ["C", 0.6667, 0.8333, 0.3936], ["C", 0.5, 1.0, 0.3936], ["C", 0.6667, 0.3333, 0.3936], ["C", 0.8333, 0.6667, 0.3936], ["C", 0.8333, 0.1667, 0.3936], ["Si", 1.0, 0.5, 0.3548], ["Si", 0.1667, 0.8333, 0.3548], ["Si", 0.0, 0.0, 0.3548], ["Si", 0.1667, 0.3333, 0.3548], ["Si", 0.3333, 0.6667, 0.3548], ["Si", 0.3333, 0.1667, 0.3548], ["Si", 0.5, 0.5, 0.3548], ["Si", 0.6667, 0.8333, 0.3548], ["Si", 0.5, 1.0, 0.3548], ["Si", 0.6667, 0.3333, 0.3548], ["Si", 0.8333, 0.6667, 0.3548], ["Si", 0.8333, 0.1667, 0.3548], ["C", 0.1667, 0.6667, 0.3419], ["C", 0.3333, 0.0, 0.3419], ["C", 0.1667, 0.1667, 0.3419], ["C", 0.3333, 0.5, 0.3419], ["C", 0.5, 0.8333, 0.3419], ["C", 0.5, 0.3333, 0.3419], ["C", 0.6667, 0.6667, 0.3419], ["C", 0.8333, 0.0, 0.3419], ["C", 0.6667, 0.1667, 0.3419], ["C", 0.8333, 0.5, 0.3419], ["C", 0.0, 0.8333, 0.3419], ["C", 0.0, 0.3333, 0.3419], ["H", 0.1667, 0.6667, 0.32], ["H", 0.3333, 0.0, 0.32], ["H", 0.1667, 0.1667, 0.32], ["H", 0.3333, 0.5, 0.32], ["H", 0.5, 0.8333, 0.32], ["H", 0.5, 0.3333, 0.32], ["H", 0.6667, 0.6667, 0.32], ["H", 0.8333, 0.0, 0.32], ["H", 0.6667, 0.1667, 0.32], ["H", 0.8333, 0.5, 0.32], ["H", 0.0, 0.8333, 0.32], ["H", 0.0, 0.3333, 0.32], ["Si", 0.0003, 0.5016, 0.0009], ["Si", 0.1677, 0.838, 0.0008], ["Si", 0.9991, 0.0028, 0.9996], ["Si", 0.1699, 0.3379, 0.9992], ["Si", 0.3353, 0.6679, 0.0005], ["Si", 0.3334, 0.1678, 0.0005], ["Si", 0.4994, 0.497, 0.9995], ["Si", 0.6668, 0.8354, 0.9995], ["Si", 0.4969, 0.9951, 0.9994], ["Si", 0.6635, 0.3265, 0.9999], ["Si", 0.8339, 0.6684, 0.0005], ["Si", 0.8325, 0.169, 1.0], ["C", 0.1672, 0.6688, 0.013], ["C", 0.3339, 0.0014, 0.013], ["C", 0.1664, 0.1684, 0.0124], ["C", 0.3359, 0.5015, 0.0132], ["C", 0.5007, 0.833, 0.0133], ["C", 0.5013, 0.3333, 0.0131], ["C", 0.666, 0.6666, 0.0118], ["C", 0.833, 0.0023, 0.013], ["C", 0.6646, 0.1633, 0.0129], ["C", 0.8307, 0.4981, 0.0125], ["C", 0.9995, 0.8357, 0.0131], ["C", 0.0004, 0.335, 0.0124], ["Si", 0.1669, 0.6671, 0.0516], ["Si", 0.3335, 0.0003, 0.0516], ["Si", 0.1665, 0.167, 0.0512], ["Si", 0.334, 0.5002, 0.0515], ["Si", 0.5004, 0.8334, 0.0516], ["Si", 0.5003, 0.3335, 0.0515], ["Si", 0.6662, 0.6667, 0.0511], ["Si", 0.8331, 0.0005, 0.0514], ["Si", 0.6661, 0.1657, 0.0515], ["Si", 0.8325, 0.4994, 0.0514], ["Si", 0.9999, 0.8341, 0.0516], ["Si", 0.0002, 0.3335, 0.0513], ["C", 0.1667, 0.5, 0.0643], ["C", 0.3333, 0.8333, 0.0643], ["C", 0.1667, 1.0, 0.0643], ["C", 0.3333, 0.3333, 0.0643], ["C", 0.5, 0.6667, 0.0643], ["C", 0.5, 0.1667, 0.0643], ["C", 0.6667, 0.5, 0.0643], ["C", 0.8333, 0.8333, 0.0643], ["C", 0.6667, 1.0, 0.0643], ["C", 0.8333, 0.3333, 0.0643], ["C", 0.0, 0.6667, 0.0643], ["C", 0.0, 0.1667, 0.0643], ["Si", 0.1667, 0.5, 0.1031], ["Si", 0.3333, 0.8333, 0.1031], ["Si", 0.1667, 1.0, 0.1031], ["Si", 0.3333, 0.3333, 0.1031], ["Si", 0.5, 0.6667, 0.1031], ["Si", 0.5, 0.1667, 0.1031], ["Si", 0.6667, 0.5, 0.1031], ["Si", 0.8333, 0.8333, 0.1031], ["Si", 0.6667, 1.0, 0.1031], ["Si", 0.8333, 0.3333, 0.1031], ["Si", 0.0, 0.6667, 0.1031], ["Si", 0.0, 0.1667, 0.1031], ["C", 0.1667, 0.6667, 0.116], ["C", 0.3333, 0.0, 0.116], ["C", 0.1667, 0.1667, 0.116], ["C", 0.3333, 0.5, 0.116], ["C", 0.5, 0.8333, 0.116], ["C", 0.5, 0.3333, 0.116], ["C", 0.6667, 0.6667, 0.116], ["C", 0.8333, 0.0, 0.116], ["C", 0.6667, 0.1667, 0.116], ["C", 0.8333, 0.5, 0.116], ["C", 0.0, 0.8333, 0.116], ["C", 0.0, 0.3333, 0.116], ["Si", 0.1667, 0.6667, 0.1546], ["Si", 0.3333, 0.0, 0.1546], ["Si", 0.1667, 0.1667, 0.1546], ["Si", 0.3333, 0.5, 0.1546], ["Si", 0.5, 0.8333, 0.1546], ["Si", 0.5, 0.3333, 0.1546], ["Si", 0.6667, 0.6667, 0.1546], ["Si", 0.8333, 0.0, 0.1546], ["Si", 0.6667, 0.1667, 0.1546], ["Si", 0.8333, 0.5, 0.1546], ["Si", 0.0, 0.8333, 0.1546], ["Si", 0.0, 0.3333, 0.1546], ["C", 1.0, 0.5, 0.1674], ["C", 0.1667, 0.8333, 0.1674], ["C", 0.0, 0.0, 0.1674], ["C", 0.1667, 0.3333, 0.1674], ["C", 0.3333, 0.6667, 0.1674], ["C", 0.3333, 0.1667, 0.1674], ["C", 0.5, 0.5, 0.1674], ["C", 0.6667, 0.8333, 0.1674], ["C", 0.5, 1.0, 0.1674], ["C", 0.6667, 0.3333, 0.1674], ["C", 0.8333, 0.6667, 0.1674], ["C", 0.8333, 0.1667, 0.1674], ["Si", 1.0, 0.5, 0.2062], ["Si", 0.1667, 0.8333, 0.2062], ["Si", 0.0, 0.0, 0.2062], ["Si", 0.1667, 0.3333, 0.2062], ["Si", 0.3333, 0.6667, 0.2062], ["Si", 0.3333, 0.1667, 0.2062], ["Si", 0.5, 0.5, 0.2062], ["Si", 0.6667, 0.8333, 0.2062], ["Si", 0.5, 1.0, 0.2062], ["Si", 0.6667, 0.3333, 0.2062], ["Si", 0.8333, 0.6667, 0.2062], ["Si", 0.8333, 0.1667, 0.2062], ["C", 0.1667, 0.6667, 0.2191], ["C", 0.3333, 0.0, 0.2191], ["C", 0.1667, 0.1667, 0.2191], ["C", 0.3333, 0.5, 0.2191], ["C", 0.5, 0.8333, 0.2191], ["C", 0.5, 0.3333, 0.2191], ["C", 0.6667, 0.6667, 0.2191], ["C", 0.8333, 0.0, 0.2191], ["C", 0.6667, 0.1667, 0.2191], ["C", 0.8333, 0.5, 0.2191], ["C", 0.0, 0.8333, 0.2191], ["C", 0.0, 0.3333, 0.2191], ["H", 0.1667, 0.6667, 0.241], ["H", 0.3333, 0.0, 0.241], ["H", 0.1667, 0.1667, 0.241], ["H", 0.3333, 0.5, 0.241], ["H", 0.5, 0.8333, 0.241], ["H", 0.5, 0.3333, 0.241], ["H", 0.6667, 0.6667, 0.241], ["H", 0.8333, 0.0, 0.241], ["H", 0.6667, 0.1667, 0.241], ["H", 0.8333, 0.5, 0.241], ["H", 0.0, 0.8333, 0.241], ["H", 0.0, 0.3333, 0.241], ["Nb", 0.929, 0.9418, 0.7916], ["O", 0.7617, 0.945, 0.676], ["O", 0.3298, 0.2486, 0.7514], ["O", 0.313, 0.147, 0.5948], ["O", 0.6602, 0.3906, 0.9207], ["Nb", 0.2921, 0.0769, 0.7582], ["O", 0.0856, 0.4677, 0.8166], ["O", 0.1601, 0.8388, 0.967], ["O", 0.9396, 0.6096, 0.9128], ["Nb", 0.812, 0.6326, 0.6301], ["O", 0.8953, 0.047, 0.9057], ["O", 0.1937, 0.6962, 0.9256], ["O", 0.3071, 0.094, 0.8031], ["O", 0.4802, 0.0991, 0.7669], ["Nb", 0.67, 0.8597, 0.6355], ["O", 0.8898, 0.336, 0.9146], ["O", 0.5029, 0.171, 0.6377], ["O", 0.6824, 0.9448, 0.8621], ["O", 0.6382, 0.0111, 0.6384], ["O", 0.9532, 0.2765, 0.6748], ["O", 0.6593, 0.193, 0.8849], ["O", 0.9596, 0.6329, 0.6486], ["O", 0.6628, 0.3358, 0.5938], ["Nb", 0.3426, 0.5254, 0.6219], ["O", 0.2913, 0.9057, 0.6619], ["O", 0.4832, 0.9753, 0.9667], ["O", 0.1097, 0.554, 0.866], ["O", 0.973, 0.4767, 0.5988], ["O", 0.913, 0.2421, 0.8549], ["Nb", 0.7043, 0.2436, 0.9286], ["Nb", 0.9431, 0.0949, 0.6796], ["Nb", 0.0687, 0.5239, 0.9019], ["O", 0.1842, 0.3603, 0.9667], ["Nb", 0.2116, 0.9648, 0.8346], ["O", 0.8045, 0.9899, 0.7679], ["Nb", 0.0921, 0.6443, 0.8309], ["O", 0.7813, 0.7446, 0.7926], ["O", 0.1801, 0.3383, 0.5942], ["Hf", 0.9963, 0.4628, 0.6565], ["O", 0.9046, 0.5839, 0.8189], ["Hf", 0.8297, 0.0107, 0.9444], ["O", 0.4983, 0.0212, 0.5949], ["Hf", 0.6917, 0.196, 0.6159], ["O", 0.0297, 0.9281, 0.8243], ["O", 0.8242, 0.1597, 0.5939], ["Hf", 0.3367, 0.5085, 0.9401], ["O", 0.9939, 0.118, 0.6412], ["Hf", 0.5347, 0.1756, 0.804], ["O", 0.2807, 0.079, 0.8683], ["Nb", 0.8745, 0.1606, 0.7479], ["Nb", 0.449, 0.068, 0.8794], ["O", 0.7497, 0.2303, 0.8069], ["O", 0.8277, 0.5309, 0.7524], ["O", 0.3956, 0.8931, 0.8929], ["O", 0.5937, 0.3825, 0.8023], ["Hf", 0.4226, 0.8414, 0.9333], ["Nb", 0.2472, 0.0216, 0.684], ["O", 0.9959, 0.5155, 0.9668], ["Nb", 0.9362, 0.2723, 0.816], ["O", 0.4997, 0.6904, 0.6425], ["O", 0.073, 0.9699, 0.7682], ["Hf", 0.7661, 0.5535, 0.79], ["Nb", 0.0099, 0.674, 0.9473], ["O", 0.6714, 0.4062, 0.6983], ["O", 0.9843, 0.2969, 0.7722], ["O", 0.966, 0.1161, 0.8113], ["O", 0.6593, 0.0361, 0.9233], ["O", 0.8538, 0.6736, 0.9668], ["O", 0.1753, 0.4442, 0.9128], ["O", 0.3434, 0.1797, 0.9674], ["O", 0.1229, 0.7915, 0.8573], ["O", 0.2636, 0.9854, 0.7216], ["O", 0.651, 0.3023, 0.9663], ["O", 0.7654, 0.2415, 0.7314], ["O", 0.0653, 0.0076, 0.6866], ["O", 0.9858, 0.0052, 0.9663], ["O", 0.4032, 0.2169, 0.6834], ["O", 0.8294, 0.1728, 0.9659], ["O", 0.9784, 0.5145, 0.6979], ["O", 0.4818, 0.5117, 0.5953], ["Nb", 0.1526, 0.1696, 0.6186], ["O", 0.1797, 0.841, 0.5954], ["O", 0.192, 0.5251, 0.6439], ["Nb", 0.8204, 0.4309, 0.7203], ["O", 0.4596, 0.1345, 0.9206], ["O", 0.8349, 0.6654, 0.5932], ["O", 0.6216, 0.4968, 0.6455], ["O", 0.978, 0.1442, 0.7199], ["Hf", 0.3213, 0.9829, 0.6212], ["Nb", 0.5776, 0.3248, 0.6624], ["O", 0.47, 0.6986, 0.9223], ["O", 0.6733, 0.8414, 0.5967], ["O", 0.6758, 0.8464, 0.9662], ["Nb", 0.4717, 0.3035, 0.9391], ["O", 0.3406, 0.67, 0.9672], ["O", 0.2194, 0.8042, 0.8107], ["O", 0.4667, 0.0551, 0.8401], ["O", 0.0178, 0.0241, 0.5933], ["O", 0.8186, 0.7973, 0.6413], ["Nb", 0.7869, 0.0963, 0.8811], ["O", 0.7654, 0.3383, 0.6495], ["O", 0.4916, 0.4796, 0.9656], ["O", 0.3765, 0.3661, 0.9182], ["O", 0.2079, 0.0598, 0.6415], ["O", 0.3002, 0.3453, 0.638], ["O", 0.3268, 0.6502, 0.5948]]}, "structure_after_r2scan": {"lattice_angstrom": [[9.228, 5.328, 0.0], [-9.228, 5.328, 0.0], [0.0, 0.0, 48.853]], "sites_fractional": [["Si", 0.9987, 0.495, 0.5658], ["Si", 0.17, 0.8324, 0.562], ["Si", 0.003, 0.0023, 0.5601], ["Si", 0.1721, 0.3351, 0.5601], ["Si", 0.3331, 0.6637, 0.5613], ["Si", 0.3349, 0.1635, 0.5599], ["Si", 0.5001, 0.5013, 0.561], ["Si", 0.6689, 0.8343, 0.5619], ["Si", 0.5018, 0.003, 0.561], ["Si", 0.6659, 0.3305, 0.5601], ["Si", 0.8337, 0.6633, 0.5605], ["Si", 0.8332, 0.166, 0.5612], ["C", 0.1645, 0.6628, 0.5501], ["C", 0.3339, 0.9977, 0.5476], ["C", 0.1696, 0.1675, 0.5473], ["C", 0.3349, 0.5008, 0.5472], ["C", 0.5008, 0.8332, 0.5495], ["C", 0.4999, 0.3336, 0.5483], ["C", 0.6685, 0.6676, 0.5487], ["C", 0.8342, 0.9995, 0.5486], ["C", 0.6679, 0.1655, 0.5472], ["C", 0.836, 0.498, 0.5489], ["C", 0.0018, 0.8328, 0.5492], ["C", 0.0023, 0.3334, 0.5497], ["Si", 0.1654, 0.6651, 0.5105], ["Si", 0.3335, 0.9994, 0.5093], ["Si", 0.1673, 0.1671, 0.5091], ["Si", 0.3334, 0.5, 0.5092], ["Si", 0.5002, 0.8334, 0.51], ["Si", 0.4997, 0.3334, 0.5095], ["Si", 0.6668, 0.6669, 0.5097], ["Si", 0.8331, 0.9998, 0.5097], ["Si", 0.6667, 0.1661, 0.5092], ["Si", 0.8347, 0.4995, 0.51], ["Si", 0.0005, 0.8331, 0.5098], ["Si", 0.0003, 0.3341, 0.5102], ["C", 0.1667, 0.5, 0.4966], ["C", 0.3333, 0.8333, 0.4966], ["C", 0.1667, 1.0, 0.4966], ["C", 0.3333, 0.3333, 0.4966], ["C", 0.5, 0.6667, 0.4966], ["C", 0.5, 0.1667, 0.4966], ["C", 0.6667, 0.5, 0.4966], ["C", 0.8333, 0.8333, 0.4966], ["C", 0.6667, 1.0, 0.4966], ["C", 0.8333, 0.3333, 0.4966], ["C", 0.0, 0.6667, 0.4966], ["C", 0.0, 0.1667, 0.4966], ["Si", 0.1667, 0.5, 0.4579], ["Si", 0.3333, 0.8333, 0.4579], ["Si", 0.1667, 1.0, 0.4579], ["Si", 0.3333, 0.3333, 0.4579], ["Si", 0.5, 0.6667, 0.4579], ["Si", 0.5, 0.1667, 0.4579], ["Si", 0.6667, 0.5, 0.4579], ["Si", 0.8333, 0.8333, 0.4579], ["Si", 0.6667, 1.0, 0.4579], ["Si", 0.8333, 0.3333, 0.4579], ["Si", 0.0, 0.6667, 0.4579], ["Si", 0.0, 0.1667, 0.4579], ["C", 0.1667, 0.6667, 0.445], ["C", 0.3333, 0.0, 0.445], ["C", 0.1667, 0.1667, 0.445], ["C", 0.3333, 0.5, 0.445], ["C", 0.5, 0.8333, 0.445], ["C", 0.5, 0.3333, 0.445], ["C", 0.6667, 0.6667, 0.445], ["C", 0.8333, 0.0, 0.445], ["C", 0.6667, 0.1667, 0.445], ["C", 0.8333, 0.5, 0.445], ["C", 0.0, 0.8333, 0.445], ["C", 0.0, 0.3333, 0.445], ["Si", 0.1667, 0.6667, 0.4063], ["Si", 0.3333, 0.0, 0.4063], ["Si", 0.1667, 0.1667, 0.4063], ["Si", 0.3333, 0.5, 0.4063], ["Si", 0.5, 0.8333, 0.4063], ["Si", 0.5, 0.3333, 0.4063], ["Si", 0.6667, 0.6667, 0.4063], ["Si", 0.8333, 0.0, 0.4063], ["Si", 0.6667, 0.1667, 0.4063], ["Si", 0.8333, 0.5, 0.4063], ["Si", 0.0, 0.8333, 0.4063], ["Si", 0.0, 0.3333, 0.4063], ["C", 1.0, 0.5, 0.3936], ["C", 0.1667, 0.8333, 0.3936], ["C", 0.0, 0.0, 0.3936], ["C", 0.1667, 0.3333, 0.3936], ["C", 0.3333, 0.6667, 0.3936], ["C", 0.3333, 0.1667, 0.3936], ["C", 0.5, 0.5, 0.3936], ["C", 0.6667, 0.8333, 0.3936], ["C", 0.5, 1.0, 0.3936], ["C", 0.6667, 0.3333, 0.3936], ["C", 0.8333, 0.6667, 0.3936], ["C", 0.8333, 0.1667, 0.3936], ["Si", 1.0, 0.5, 0.3548], ["Si", 0.1667, 0.8333, 0.3548], ["Si", 0.0, 0.0, 0.3548], ["Si", 0.1667, 0.3333, 0.3548], ["Si", 0.3333, 0.6667, 0.3548], ["Si", 0.3333, 0.1667, 0.3548], ["Si", 0.5, 0.5, 0.3548], ["Si", 0.6667, 0.8333, 0.3548], ["Si", 0.5, 1.0, 0.3548], ["Si", 0.6667, 0.3333, 0.3548], ["Si", 0.8333, 0.6667, 0.3548], ["Si", 0.8333, 0.1667, 0.3548], ["C", 0.1667, 0.6667, 0.3419], ["C", 0.3333, 0.0, 0.3419], ["C", 0.1667, 0.1667, 0.3419], ["C", 0.3333, 0.5, 0.3419], ["C", 0.5, 0.8333, 0.3419], ["C", 0.5, 0.3333, 0.3419], ["C", 0.6667, 0.6667, 0.3419], ["C", 0.8333, 0.0, 0.3419], ["C", 0.6667, 0.1667, 0.3419], ["C", 0.8333, 0.5, 0.3419], ["C", 0.0, 0.8333, 0.3419], ["C", 0.0, 0.3333, 0.3419], ["H", 0.1667, 0.6667, 0.32], ["H", 0.3333, 0.0, 0.32], ["H", 0.1667, 0.1667, 0.32], ["H", 0.3333, 0.5, 0.32], ["H", 0.5, 0.8333, 0.32], ["H", 0.5, 0.3333, 0.32], ["H", 0.6667, 0.6667, 0.32], ["H", 0.8333, 0.0, 0.32], ["H", 0.6667, 0.1667, 0.32], ["H", 0.8333, 0.5, 0.32], ["H", 0.0, 0.8333, 0.32], ["H", 0.0, 0.3333, 0.32], ["Si", 0.9997, 0.5006, 0.0009], ["Si", 0.1673, 0.8363, 0.0006], ["Si", 0.9993, 0.002, 0.9995], ["Si", 0.1692, 0.3367, 0.9989], ["Si", 0.3344, 0.6669, 0.0004], ["Si", 0.3333, 0.1667, 0.0002], ["Si", 0.4995, 0.4965, 0.9997], ["Si", 0.6656, 0.8331, 0.9996], ["Si", 0.497, 0.9949, 0.9992], ["Si", 0.6633, 0.3264, 0.0004], ["Si", 0.8339, 0.6677, 0.0005], ["Si", 0.8309, 0.168, 0.9998], ["C", 0.1668, 0.6676, 0.0128], ["C", 0.3337, 0.0005, 0.0127], ["C", 0.1666, 0.1678, 0.0121], ["C", 0.3353, 0.5007, 0.0129], ["C", 0.5, 0.8322, 0.0131], ["C", 0.5006, 0.3325, 0.013], ["C", 0.666, 0.6657, 0.0118], ["C", 0.8324, 0.0014, 0.0126], ["C", 0.6642, 0.1628, 0.0128], ["C", 0.8306, 0.4977, 0.0125], ["C", 0.9997, 0.8351, 0.0129], ["C", 0.9997, 0.3336, 0.012], ["Si", 0.1669, 0.6669, 0.0516], ["Si", 0.3334, 0.0, 0.0514], ["Si", 0.1665, 0.1669, 0.0511], ["Si", 0.334, 0.5001, 0.0514], ["Si", 0.5002, 0.8332, 0.0515], ["Si", 0.5, 0.3332, 0.0516], ["Si", 0.6662, 0.6664, 0.0512], ["Si", 0.8329, 0.0004, 0.0513], ["Si", 0.666, 0.1654, 0.0515], ["Si", 0.8325, 0.4993, 0.0515], ["Si", 0.0, 0.834, 0.0515], ["Si", 0.9999, 0.3331, 0.0512], ["C", 0.1667, 0.5, 0.0643], ["C", 0.3333, 0.8333, 0.0643], ["C", 0.1667, 1.0, 0.0643], ["C", 0.3333, 0.3333, 0.0643], ["C", 0.5, 0.6667, 0.0643], ["C", 0.5, 0.1667, 0.0643], ["C", 0.6667, 0.5, 0.0643], ["C", 0.8333, 0.8333, 0.0643], ["C", 0.6667, 1.0, 0.0643], ["C", 0.8333, 0.3333, 0.0643], ["C", 0.0, 0.6667, 0.0643], ["C", 0.0, 0.1667, 0.0643], ["Si", 0.1667, 0.5, 0.1031], ["Si", 0.3333, 0.8333, 0.1031], ["Si", 0.1667, 1.0, 0.1031], ["Si", 0.3333, 0.3333, 0.1031], ["Si", 0.5, 0.6667, 0.1031], ["Si", 0.5, 0.1667, 0.1031], ["Si", 0.6667, 0.5, 0.1031], ["Si", 0.8333, 0.8333, 0.1031], ["Si", 0.6667, 1.0, 0.1031], ["Si", 0.8333, 0.3333, 0.1031], ["Si", 0.0, 0.6667, 0.1031], ["Si", 0.0, 0.1667, 0.1031], ["C", 0.1667, 0.6667, 0.116], ["C", 0.3333, 0.0, 0.116], ["C", 0.1667, 0.1667, 0.116], ["C", 0.3333, 0.5, 0.116], ["C", 0.5, 0.8333, 0.116], ["C", 0.5, 0.3333, 0.116], ["C", 0.6667, 0.6667, 0.116], ["C", 0.8333, 0.0, 0.116], ["C", 0.6667, 0.1667, 0.116], ["C", 0.8333, 0.5, 0.116], ["C", 0.0, 0.8333, 0.116], ["C", 0.0, 0.3333, 0.116], ["Si", 0.1667, 0.6667, 0.1546], ["Si", 0.3333, 0.0, 0.1546], ["Si", 0.1667, 0.1667, 0.1546], ["Si", 0.3333, 0.5, 0.1546], ["Si", 0.5, 0.8333, 0.1546], ["Si", 0.5, 0.3333, 0.1546], ["Si", 0.6667, 0.6667, 0.1546], ["Si", 0.8333, 0.0, 0.1546], ["Si", 0.6667, 0.1667, 0.1546], ["Si", 0.8333, 0.5, 0.1546], ["Si", 0.0, 0.8333, 0.1546], ["Si", 0.0, 0.3333, 0.1546], ["C", 1.0, 0.5, 0.1674], ["C", 0.1667, 0.8333, 0.1674], ["C", 0.0, 0.0, 0.1674], ["C", 0.1667, 0.3333, 0.1674], ["C", 0.3333, 0.6667, 0.1674], ["C", 0.3333, 0.1667, 0.1674], ["C", 0.5, 0.5, 0.1674], ["C", 0.6667, 0.8333, 0.1674], ["C", 0.5, 1.0, 0.1674], ["C", 0.6667, 0.3333, 0.1674], ["C", 0.8333, 0.6667, 0.1674], ["C", 0.8333, 0.1667, 0.1674], ["Si", 1.0, 0.5, 0.2062], ["Si", 0.1667, 0.8333, 0.2062], ["Si", 0.0, 0.0, 0.2062], ["Si", 0.1667, 0.3333, 0.2062], ["Si", 0.3333, 0.6667, 0.2062], ["Si", 0.3333, 0.1667, 0.2062], ["Si", 0.5, 0.5, 0.2062], ["Si", 0.6667, 0.8333, 0.2062], ["Si", 0.5, 1.0, 0.2062], ["Si", 0.6667, 0.3333, 0.2062], ["Si", 0.8333, 0.6667, 0.2062], ["Si", 0.8333, 0.1667, 0.2062], ["C", 0.1667, 0.6667, 0.2191], ["C", 0.3333, 0.0, 0.2191], ["C", 0.1667, 0.1667, 0.2191], ["C", 0.3333, 0.5, 0.2191], ["C", 0.5, 0.8333, 0.2191], ["C", 0.5, 0.3333, 0.2191], ["C", 0.6667, 0.6667, 0.2191], ["C", 0.8333, 0.0, 0.2191], ["C", 0.6667, 0.1667, 0.2191], ["C", 0.8333, 0.5, 0.2191], ["C", 0.0, 0.8333, 0.2191], ["C", 0.0, 0.3333, 0.2191], ["H", 0.1667, 0.6667, 0.241], ["H", 0.3333, 0.0, 0.241], ["H", 0.1667, 0.1667, 0.241], ["H", 0.3333, 0.5, 0.241], ["H", 0.5, 0.8333, 0.241], ["H", 0.5, 0.3333, 0.241], ["H", 0.6667, 0.6667, 0.241], ["H", 0.8333, 0.0, 0.241], ["H", 0.6667, 0.1667, 0.241], ["H", 0.8333, 0.5, 0.241], ["H", 0.0, 0.8333, 0.241], ["H", 0.0, 0.3333, 0.241], ["Nb", 0.9405, 0.935, 0.7862], ["O", 0.7715, 0.9556, 0.6727], ["O", 0.3599, 0.25, 0.7497], ["O", 0.3235, 0.1462, 0.5938], ["O", 0.6605, 0.3762, 0.92], ["Nb", 0.3097, 0.0741, 0.7563], ["O", 0.0845, 0.4472, 0.8177], ["O", 0.1621, 0.8335, 0.9666], ["O", 0.9347, 0.5993, 0.9132], ["Nb", 0.8207, 0.6313, 0.6318], ["O", 0.8821, 0.0219, 0.9059], ["O", 0.1888, 0.6903, 0.9247], ["O", 0.3107, 0.0799, 0.8008], ["O", 0.492, 0.0884, 0.7665], ["Nb", 0.6709, 0.8567, 0.6347], ["O", 0.8858, 0.3227, 0.9156], ["O", 0.5091, 0.1767, 0.6388], ["O", 0.6686, 0.9241, 0.8623], ["O", 0.6287, 0.0025, 0.6371], ["O", 0.8927, 0.2599, 0.6595], ["O", 0.6554, 0.1775, 0.8847], ["O", 0.9945, 0.6636, 0.6459], ["O", 0.6605, 0.3181, 0.5927], ["Nb", 0.3578, 0.5258, 0.6211], ["O", 0.2944, 0.9052, 0.662], ["O", 0.4884, 0.9794, 0.9661], ["O", 0.085, 0.5396, 0.8658], ["O", 0.9917, 0.4816, 0.5999], ["O", 0.9073, 0.2128, 0.8544], ["Nb", 0.7034, 0.2295, 0.9307], ["Nb", 0.9436, 0.1185, 0.6758], ["Nb", 0.0612, 0.5135, 0.9022], ["O", 0.1831, 0.3578, 0.9662], ["Nb", 0.2181, 0.9518, 0.8331], ["O", 0.8355, 0.9964, 0.7593], ["Nb", 0.0957, 0.6313, 0.8287], ["O", 0.7901, 0.7388, 0.7856], ["O", 0.1961, 0.339, 0.5941], ["Hf", 0.9961, 0.4719, 0.6439], ["O", 0.9324, 0.5843, 0.807], ["Hf", 0.827, 0.0017, 0.9449], ["O", 0.5014, 0.0192, 0.5947], ["Hf", 0.7033, 0.2068, 0.62], ["O", 0.0441, 0.9252, 0.8181], ["O", 0.8229, 0.1662, 0.5944], ["Hf", 0.3362, 0.504, 0.94], ["O", 0.0412, 0.1608, 0.6419], ["Hf", 0.5393, 0.169, 0.8036], ["O", 0.266, 0.0547, 0.8675], ["Nb", 0.8861, 0.1746, 0.7438], ["Nb", 0.4428, 0.0631, 0.881], ["O", 0.7474, 0.2081, 0.8072], ["O", 0.8108, 0.5159, 0.7448], ["O", 0.3928, 0.8863, 0.8927], ["O", 0.6075, 0.3765, 0.7989], ["Hf", 0.4156, 0.8331, 0.9339], ["Nb", 0.233, 0.0157, 0.683], ["O", 0.9949, 0.5135, 0.9666], ["Nb", 0.9336, 0.2528, 0.8165], ["O", 0.4978, 0.69, 0.6425], ["O", 0.0878, 0.9677, 0.7635], ["Hf", 0.7714, 0.5457, 0.7832], ["Nb", 0.0075, 0.671, 0.9473], ["O", 0.6384, 0.3753, 0.6913], ["O", 0.979, 0.3003, 0.7703], ["O", 0.9651, 0.1038, 0.8066], ["O", 0.6562, 0.0256, 0.923], ["O", 0.8526, 0.6713, 0.9666], ["O", 0.1788, 0.4436, 0.9115], ["O", 0.3454, 0.1787, 0.9668], ["O", 0.0907, 0.7707, 0.8524], ["O", 0.266, 0.984, 0.7199], ["O", 0.6504, 0.304, 0.9665], ["O", 0.7554, 0.2271, 0.7272], ["O", 0.0565, 0.0143, 0.6846], ["O", 0.9865, 0.0041, 0.9662], ["O", 0.3673, 0.2153, 0.6821], ["O", 0.8223, 0.1681, 0.9652], ["O", 0.9508, 0.4888, 0.6913], ["O", 0.491, 0.5131, 0.5942], ["Nb", 0.1699, 0.1662, 0.6163], ["O", 0.1868, 0.8412, 0.5955], ["O", 0.1933, 0.492, 0.6415], ["Nb", 0.7946, 0.4088, 0.7126], ["O", 0.4527, 0.1293, 0.9202], ["O", 0.8298, 0.6512, 0.5941], ["O", 0.6291, 0.5345, 0.6492], ["O", 0.9984, 0.2027, 0.7126], ["Hf", 0.3319, 0.9754, 0.6219], ["Nb", 0.523, 0.3351, 0.6576], ["O", 0.4665, 0.695, 0.9219], ["O", 0.6739, 0.8398, 0.596], ["O", 0.672, 0.8394, 0.966], ["Nb", 0.478, 0.3056, 0.9396], ["O", 0.3386, 0.6677, 0.9669], ["O", 0.2488, 0.7943, 0.8134], ["O", 0.4636, 0.0567, 0.8405], ["O", 0.0217, 0.026, 0.5935], ["O", 0.8261, 0.8055, 0.6387], ["Nb", 0.7744, 0.0737, 0.8814], ["O", 0.7717, 0.4064, 0.6399], ["O", 0.4932, 0.4797, 0.9655], ["O", 0.3858, 0.3694, 0.918], ["O", 0.2084, 0.0492, 0.6397], ["O", 0.3551, 0.3467, 0.6368], ["O", 0.333, 0.6461, 0.5948]]}, "definitions": "The barrier for holes is the channel's valence edge less the insulator's, and that for electrons is the insulator's conduction edge less the channel's. By our own rule, the glass's valence edge passes over one filled level for every 20 anions, which in oxides usually puts it 0.2 to 0.7 eV under the highest, and with nitrogen can put it further. Its conduction edge passes over up to as many empty levels that are spread over fewer than ten atoms.", "run_times": ["r²SCAN and HSE06 on the channel's crystal (8 atoms): 8 s on 16 vCPUs (Intel Xeon).", "melt, quench and vibrations of the glass with PET-MAD, 6 runs (97 atoms): 1,146 to 1,656 s each on 4 vCPUs (Intel Xeon).", "r²SCAN relaxation of the glass in the DFT code, 6 runs (97 atoms): 334 to 784 s each on 16 vCPUs (AMD EPYC).", "levels of the glass in the DFT code, once with HSE06 and twice with dielectric-dependent PBE0, 6 runs (97 atoms): 303 to 665 s each on 16 vCPUs (AMD EPYC, Intel Xeon).", "melt and quench of the insulator on the channel with PET-MAD, 10 runs (274 atoms): 1,263 to 2,039 s each on 16 vCPUs (AMD EPYC).", "r²SCAN relaxation of the stack in the DFT code, 10 runs (370 atoms): 253 to 561 s each on 16 vCPUs (AMD EPYC, Intel Xeon)."]}